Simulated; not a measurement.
{"formula": "FeMo3S4", "space_group": "P-1", "property": "band gap and magnetic moments under pressure", "method": {"name": "r²SCAN, from cells of slightly less and more volume with the shape and atoms relaxed, at 0 K", "program": "dft", "known_error": "In our tests of r²SCAN on nine mostly stiff crystals without moments, the gap's dE/d ln V was on average 1.0 eV from the measured one and its dE/dP 7 meV per GPa, though a soft crystal's error per GPa can be many times that, and those tests say nothing of a magnet's slopes."}, "notes": ["The remaining notes are on the crystal's structure and ground state.", "r²SCAN's large moments can open a gap in a chalcogenide or pnictide of Fe, Co or Ni that is really a metal, as FeSe is, though a real gap may also be over twice as wide.", "r²SCAN can choose the wrong magnetic order, or give one to a crystal that really has none.", "r²SCAN puts the magnetic metals Cr, Fe and Co too low in energy beside many of their compounds, so this crystal's energy above the hull may be too high."], "structure": {"cell": {"a": 6.488, "b": 6.516, "c": 6.528, "alpha": 98.13, "beta": 91.67, "gamma": 95.41}, "sites": [["Fe", "2i", -0.0122, 0.1485, 0.4103], ["Mo", "2i", 0.2257, 0.4107, 0.0476], ["Mo", "2i", 0.4162, 0.5375, 0.728], ["Mo", "2i", 0.4558, 0.7765, 0.0988], ["S", "2i", 0.1394, 0.7224, 0.8886], ["S", "2i", 0.2043, 0.187, 0.7121], ["S", "2i", 0.2659, 0.6398, 0.3818], ["S", "2i", 0.361, 0.1401, 0.2261]], "relaxed_in": "r²SCAN", "starting_structure": "a measured one from the Crystallography Open Database"}, "values": {"gap_slope_with_pressure_meV_per_GPa": null, "gap_slope_with_log_volume_eV": null, "least_direct_gap_slope_with_log_volume_eV": null, "log_moment_slope_with_log_volume": null, "hydrostatic_bulk_modulus_GPa": null}, "ground_state": {"method": "r²SCAN", "program": "dft", "energy_above_hull_meV_per_atom": 23, "band_gap_eV": 0.46, "magnetic_order": "antiferromagnetic"}, "notes_on_the_results": {"notes": ["Under pressure the structure rearranges, with atoms moving by up to 0.14 Å, so the numbers that follow may be far off, and don't count as results. With 2% less and more volume (steps of 0.02 in ln V), and the shape and atoms relaxed, in the same magnetic order, the pressure changes by +2.26 and −1.05 GPa, which is a bulk modulus of 82.6 GPa. Each 1% of volume changes a by 0.38%, b by 0.27% and c by 0.35%, and the angles too. The r²SCAN gap changes by +13 meV when squeezed and by −39 meV when stretched. Those make no single slope. The squeezed side alone gives a dE/d ln V of −0.63 eV and the stretched side −1.96, and neither counts as a result. The least direct gap changes by +3 meV when squeezed and by −78 meV when stretched. Those make no single slope. The squeezed side alone gives a dE/d ln V of −0.16 eV and the stretched side −3.88, and neither counts as a result. The integral of the spin density's size, which is 0.49 μB per atom, changes by −0.33% when squeezed and by +0.31% when stretched, so d ln m/d ln V is 0.16."]}, "run_times": {"this_property": ["r²SCAN relaxation in a fixed cell, 11 runs (32 atoms, 90 k-points, spin-polarised): from 75 s (4 steps) to 2.3 min (3 steps) on 16 vCPUs (AMD EPYC), summing to 21 min.", "r²SCAN single point with band energies, 3 runs (32 atoms, 90 k-points, bands at 65 k-points, spin-polarised): 58 to 70 s each on 16 vCPUs (AMD EPYC), summing to 3.1 min.", "Together these used 6.4 vCPU-hours."]}}